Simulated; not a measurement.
{"formula": "Ca8Sb5S", "space_group": "I-4", "property": "relaxed structure and formation energy", "method": {"name": "r²SCAN+rVV10", "program": "dft"}, "notes": ["The values with spin–orbit coupling rest on a further run, with no atom moved. All the others leave it out.", "The hull is built from a list of measured and predicted phases of these elements, in the same method. Most of those were relaxed by a learned potential and then loosely by DFT, which in a few left the potential's cell as it was.", "The states at the Fermi level are averaged over about 0.1 eV.", "A label such as Ca1 counts that element's sites, in the structure's order.", "The formation energy is relative to fcc Ca, rhombohedral Sb and orthorhombic S₈.", "Our list of phases has no other structure of this formula, so none was compared."], "values": {"formation_energy_eV_per_atom": -1.347, "energy_above_hull_meV_per_atom": 52, "cohesive_energy_eV_per_atom": 3.83, "band_gap_eV": 0.0, "states_at_fermi_level_per_eV_per_atom": 0.46, "unenhanced_sommerfeld_coefficient_mJ_per_K2_per_mol_of_atoms": 1.07, "density_g_per_cm3": 3.95, "volume_Å3_per_atom": 28.87, "magnetic_order": "none", "formation_energy_with_spin_orbit_eV_per_atom": -1.35, "band_gap_with_spin_orbit_eV": 0.0, "states_at_fermi_level_with_spin_orbit_per_eV_per_atom": 0.4, "dimensions_of_bonding": 3, "is_polar": false, "nearest_neighbours_Å": {"Ca–S": 2.95, "Ca–Sb": 3.1}, "neighbours": {"Ca1": "1 S at 2.95 Å, 5 Sb at 3.10 to 3.50 Å and 2 Ca at 3.55 and 3.58 Å", "Ca2": "5 Sb at 3.11 to 3.28 Å, 1 S at 3.40 Å and 3 Ca (1 at 3.55, 1 at 3.56 and 1 at 3.58 Å)", "Sb1": "8 Ca (4 at 3.13 and 4 at 3.37 Å)", "Sb2": "8 Ca at 3.10 to 3.50 Å", "S": "8 Ca (4 at 2.95 and 4 at 3.40 Å)"}, "lowest_mixture_of_other_formulas": [{"formula": "Ca16Sb11", "space_group": "P-42_1m", "share_of_atoms": 0.482, "formation_energy_eV_per_atom": -1.224, "structure_is_from": "Alexandria"}, {"formula": "Ca4Sb3", "space_group": "Pbam", "share_of_atoms": 0.375, "formation_energy_eV_per_atom": -1.21, "structure_is_by_analogy": true}, {"formula": "CaS", "space_group": "Fm-3m", "share_of_atoms": 0.143, "formation_energy_eV_per_atom": -2.485, "structure_is_from": "the Materials Project"}], "energy_above_that_mixture_meV_per_atom": 52}, "structure": {"cell": {"a": 9.254, "c": 9.437}, "sites": [["Ca", "8g", 0.0659, 0.1919, 0.2962], ["Ca", "8g", 0.0782, 0.3242, 0.9428], ["Sb", "2a", 0, 0, 0], ["Sb", "8g", 0.1266, 0.2516, 0.6205], ["S", "2c", 0, 0.5, 0.25]], "relaxed_in": "r²SCAN+rVV10", "before_relaxation": {"source": "a guess, made by putting other elements into a known structure and scaling its cell", "space_group": "I-4", "cell": {"a": 9.38, "c": 9.4}, "sites": [["Ca", "8g", 0.0724, 0.1741, 0.3006], ["Ca", "8g", 0.0757, 0.3222, 0.9432], ["Sb", "2a", 0, 0, 0], ["Sb", "8g", 0.1273, 0.2511, 0.6218], ["S", "2c", 0, 0.5, 0.25]]}}, "notes_on_the_results": {"notes": ["DFT reaches this structure both by itself and after a learned potential has taken the relaxation's first steps. No distortion of lower symmetry was looked for, except any that an order of spins or orbitals brings, so the crystal may be unstable against one.", "No moments survive from a start with parallel spins.", "Its Fermi level lies about 0.5 eV below a gap of about 1.4 eV, with 1 hole between them for every 14 atoms."], "on_the_method": {"known_error": "On compounds with a large volume per atom in our tests, it missed measured formation enthalpies by 0.06 eV per atom and volumes by 1.7% on average. Its competing phases and elements may have used any of our builds. Put on one zero, their energies agreed within 0.13 meV per atom in nine of ten, but about one magnetic run in fifty ended in another state."}}, "run_times": {"relaxation_and_ground_state": ["The learned potential PET-MAD, first guess at the structure, which DFT may not use (14 atoms): 11 s on 4 vCPUs (AMD EPYC).", "r²SCAN+rVV10 single point, 3 runs (14 atoms): from 20 s (96 k-points, light settings) to 27 s (3×3×3 k-mesh, spin-polarised) on 4 vCPUs, summing to 74 s.", "r²SCAN+rVV10 single point, 2 runs (14 atoms): 9 s (96 k-points, spin-polarised, light settings) and 10 s (6×6×6 k-mesh) on 16 vCPUs (AMD EPYC).", "r²SCAN+rVV10 relaxation, 2 runs (14 atoms): 9 s (32 k-points, 5 steps) and 11 s (96 k-points, 4 steps) on 16 vCPUs (AMD EPYC).", "r²SCAN+rVV10 single point with band energies (14 atoms, 108 k-points, bands at 89 k-points): 14 s on 16 vCPUs (AMD EPYC).", "r²SCAN+rVV10 single point with density of states (14 atoms, 4×4×4 k-mesh, 8×8×8 k-mesh for the density of states): 13 s on 16 vCPUs (AMD EPYC).", "r²SCAN+rVV10+SOC single point with density of states (14 atoms, 4×4×4 k-mesh, 8×8×8 k-mesh for the density of states): 58 s on 16 vCPUs (AMD EPYC).", "Together these used 39 vCPU-minutes."]}}